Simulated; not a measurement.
{"formula": "Ba3Ho2Cu2PtO10", "space_group": "C2/m", "property": "relaxed structure and formation energy", "method": {"name": "r²SCAN", "program": "our DFT code", "known_error": "On compounds of trivalent lanthanides with 4f in the core in our tests, it missed measured volumes by 1.5% and five formation enthalpies by 0.1 eV per atom on average. Its competing phases and elements may have used any of our builds. Put on one zero, their energies agreed within 0.13 meV per atom in nine of ten, but about one magnetic run in fifty ended in another state."}, "notes": ["A learned potential took the relaxation's first steps, and DFT finished it. No distortion of lower symmetry was looked for, except any that an order of spins or orbitals brings, so the crystal may be unstable against one.", "The values with spin–orbit coupling rest on a further run, with no atom moved and the spins started along c. All the others leave it out.", "The hull is built from a list of measured and predicted phases of these elements, in the same method. Most of those were relaxed by a learned potential and then loosely by DFT, which in a few left the potential's cell as it was.", "A label such as Ba1 counts that element's sites, in the structure's order.", "Our list of phases has no other structure of this formula, so none was compared.", "Ho is calculated as trivalent, with its 4f electrons held in the core, so their moment and levels are left out. Its PAW file is pslibrary's, regenerated with an added f projector that was set by agreement with VASP.", "Holding 4f in the core leaves false steps in formation energy from one lanthanide to the next. In our tests against measurement, and relative to La₂O₃, the sesquioxides in plain r²SCAN are bound too weakly by 0.4 eV for each Pr, 0.25 for Nd and 0.1 for Sm, and too strongly by up to 0.1 for Tb to Er and 0.2 for Tm. Gd's and Lu's, with 4f in the valence, are 0.15 and 0.2 too weak on that scale. The steps are smaller in alloys. The energy above the hull mostly cancels these steps. r²SCAN binds monovalent Cu in oxides too weakly against divalent Cu and the metal, by about 0.1 eV for each Cu atom in our test against measurement. So it makes Cu₂O unstable against CuO and Cu, though the real one is stable. A frozen 4f shell overstates the lanthanides' contraction. In our r²SCAN tests against measured cells, insulators' volumes were typically 2% too large with Pr or Nd and 1 to 2% too small with Dy to Tm, against 0.5% too large with Y, La or Lu.", "Its values with spin–orbit coupling are our DFT code's without it, plus the changes that VASP finds in r²SCAN, since our DFT code can't add it with our PAW files that hold 4f electrons in the core.", "r²SCAN can choose the wrong magnetic order, or give one to a crystal that really has none."], "caution": "Some of these results are doubtful; see the notes after them.", "values": {"formation_energy_eV_per_atom": -2.434, "energy_above_hull_meV_per_atom": 0, "band_gap_eV": 1.47, "gap_is_direct": false, "least_direct_gap_eV": 1.58, "density_g_per_cm3": 7.92, "volume_Å3_per_atom": 14.26, "magnetic_order_without_4f_moments": "antiferromagnetic", "kind_of_order_is_decided_in_this_method": true, "net_moment_without_4f_moments_μB_per_formula_unit": 0.0, "formation_energy_with_spin_orbit_eV_per_atom": -2.431, "band_gap_with_spin_orbit_eV": 1.46, "dimensions_of_bonding": 3, "is_polar": false, "nearest_neighbours_Å": {"Cu–O": 1.94, "Pt–O": 2.01, "Ho–O": 2.24, "Ba–O": 2.5}, "neighbours": {"Ba1": "8 O (4 at 2.69 and 4 at 2.72 Å) [BaO₈ cube]", "Ba2": "9 O (1 at 2.50 and 8 at 2.91 to 3.05 Å) [2 more O at 3.53 Å]", "Ho": "7 O at 2.24 to 2.48 Å", "Cu": "5 O (2 at 1.94, 2 at 2.05 and 1 at 2.49 Å) [distorted CuO₅ square pyramid]", "Pt": "6 O (2 at 2.01 and 4 at 2.03 Å) [PtO₆ octahedron, angles 78 to 102°]", "O1": "1 Pt at 2.01 Å, 1 Ho at 2.34 Å, 1 Cu at 2.49 Å and 3 Ba (1 at 2.50 and 2 at 2.91 Å)", "O2": "1 Pt at 2.03 Å, 1 Cu at 2.05 Å (Pt–O–Cu 84°), 1 Ho at 2.48 Å and 3 Ba (1 at 2.69, 1 at 2.91 and 1 at 2.93 Å)", "O3": "1 Cu at 1.94 Å, 2 Ho at 2.24 and 2.30 Å and 2 Ba at 2.72 and 3.05 Å"}, "shortest_distances_of_other_pairs_Å": {"Cu–Pt": 2.73, "Ho–Cu": 2.98, "Ho–Pt": 3.11, "Cu–Cu": 3.19, "Ba–Cu": 3.27, "Ba–Pt": 3.44, "Ho–Ho": 3.56, "Ba–Ba": 3.68, "Ba–Ho": 3.73}, "lowest_mixture_of_other_formulas": [{"formula": "Ba2Ho2CuPtO8", "space_group": "Pnma", "share_of_atoms": 0.389, "formation_energy_eV_per_atom": -2.587, "structure_is_from": "the Materials Project"}, {"formula": "Ba3CuPtO6", "space_group": "C2/c", "share_of_atoms": 0.306, "formation_energy_eV_per_atom": -2.026, "structure_is_by_analogy": true}, {"formula": "BaHo2CuO5", "space_group": "Pnma", "share_of_atoms": 0.25, "formation_energy_eV_per_atom": -3.037, "structure_is_from": "the Materials Project"}, {"formula": "CuO", "space_group": "C2/c", "share_of_atoms": 0.056, "formation_energy_eV_per_atom": -0.771, "structure_is_from": "the Materials Project"}], "energy_above_that_mixture_meV_per_atom": -7}, "structure": {"cell": {"a": 12.441, "b": 5.807, "c": 7.375, "beta": 105.6}, "sites": [["Ba", "2a", 0, 0, 0], ["Ba", "4i", 0.1525, 0, 0.538], ["Ho", "4i", 0.311, 0, 0.1259], ["Cu", "4i", 0.4101, 0, 0.7995], ["Pt", "2d", 0, 0.5, 0.5], ["O", "4i", 0.333, 0, 0.4508], ["O", "8j", 0.0179, 0.2806, 0.7198], ["O", "8j", 0.1836, 0.2712, 0.1269]], "relaxed_in": "r²SCAN", "before_relaxation": {"source": "a calculated one from the Materials Project", "space_group": "C2/m", "cell": {"a": 12.587, "b": 5.858, "c": 7.486, "beta": 105.6}, "sites": [["Ba", "2a", 0, 0, 0], ["Ba", "4i", 0.1528, 0, 0.538], ["Ho", "4i", 0.3112, 0, 0.1257], ["Cu", "4i", 0.4099, 0, 0.8005], ["Pt", "2d", 0, 0.5, 0.5], ["O", "4i", 0.3327, 0, 0.4481], ["O", "8j", 0.0182, 0.2799, 0.7195], ["O", "8j", 0.1841, 0.2707, 0.125]]}}, "notes_on_the_results": {"notes": ["Through its 8 O, Ba1 shares edges with 4 Ba, 6 Ho and 4 Cu, and corners with 4 Ba and 4 Pt. Through its 9 O, Ba2 shares faces with 1 Ba, 2 Ho, 1 Cu and 2 Pt, edges with 4 Ba, 1 Ho and 2 Cu, and corners with 4 Ba, 3 Ho, 2 Cu and 1 Pt. Through its 7 O, Ho shares faces with 2 Ba and 1 Pt, edges with 4 Ba, 2 Ho and 2 Cu, and corners with 3 Ba and 3 Cu. Through its 5 O, Cu shares faces with 1 Ba and 1 Pt, edges with 4 Ba and 2 Ho, and corners with 2 Ba and 3 Ho. Through its 6 O, Pt shares faces with 4 Ba, 2 Ho and 2 Cu, and corners with 6 Ba.", "The formation energy is relative to bcc Ba, hcp Ho (taken without spin, though weak 5d moments would lower that metal by about 20 meV per atom in r²SCAN with 4f frozen), fcc Cu, fcc Pt and O₂ molecules.", "The relaxed crystal is itself among the listed phases, one from the Materials Project, and the Materials Project or the COD lists a sample in its space group.", "The band gap is indirect, from Γ to a point near k = (1, 0.33, 0). The least direct gap lies at Γ. Here k is in the reciprocal axes of the conventional cell.", "In VASP's r²SCAN, the gap with spin–orbit coupling is 1.45 eV, against 1.47 eV without it.", "Without a U, the gap in r²SCAN of a compound with moments on an open d shell can be several times too narrow."]}, "run_times": {"relaxation_and_ground_state": ["The learned potential PET-OMat, first guess at the structure, which DFT may not use (18 atoms): 11 s on 4 vCPUs (AMD EPYC).", "Our DFT code, r²SCAN single point, 7 runs (18 atoms): from 11 s (36 k-points, light settings) to 25 s (36 k-points, spin-polarised, light settings) on 4 vCPUs (AMD EPYC), summing to 2.2 min.", "Our DFT code, r²SCAN single point, 12 runs (spin-polarised): from 11 s (36 atoms, 18 k-points, light settings) to 31 s (18 atoms, 162 k-points) on 16 vCPUs (AMD EPYC), summing to 3.7 min.", "Our DFT code, r²SCAN relaxation (18 atoms, 36 k-points, spin-polarised, 6 steps): 10 s on 16 vCPUs (AMD EPYC).", "Our DFT code, r²SCAN single point with band energies, 2 runs (18 atoms, 162 k-points, spin-polarised): 38 s (bands at 20 k-points) and 60 s (bands at 107 k-points) on 16 vCPUs (AMD EPYC)."]}}